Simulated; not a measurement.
{"material": "amorphous TiZnO₃ on GaN", "family": "amorphous insulators on GaN and silicon carbide", "design": {"channel": "GaN", "host": "Ti", "guest": "Zn", "share": 0.5, "nitrogen": 0}, "what": "one periodic stack of amorphous TiZnO₃ and GaN(0001), with two interfaces", "formula": "Ga120Ti24Zn24H18N120O81", "method": "Quenched from the melt with the learned potential PET-MAD, and partly relaxed in r²SCAN with the channel's inner planes held. The barriers use this stack's line-up, HSE06 edges for the channel, and dielectric-dependent PBE0 edges for the vibrating glass. The channel is two mirrored halves, whose backs are capped with hydrogen and face each other across a gap.", "check_against_measurements": {"summary": "Barriers for holes were compared with 18 photoemission values from three groups, mostly of simple oxides on GaN. A change of insulator within one group's values was 0.63 eV off, against 1.03 eV for predicting no change, but among the metal oxides alone it was hardly better than predicting no change. Barriers for electrons failed the same check (1.6 eV off, no better than no change), and oxynitrides, the interface's own dipole and the other properties are unchecked.", "properties": {"barrier for holes": {"bar": "missed, with an error in a change of 0.63 eV, where 0.5 was allowed and predicting no change gives 1.03", "least_change_taken_as_resolved": "0.65 eV"}}, "failed": {"barrier for electrons": "an error in a change of 1.63 eV, against a bar of 0.50 and 1.60 for predicting no change"}}, "known_limit": "Against 12 measured cases on GaN and SiC, ten of this method's conduction edges were within about 0.8 eV, as often high as low. MgO's was about 3 eV too low, and that of an oxide of Al and Ti 1.5 eV too high. So a change in the barrier for electrons between insulators was no better than predicting none.", "caveats": ["By our own rule, a cell is partly crystallised if its cations' strongest Bragg peak is over half a perfect crystal's. Glassy ones have 0.15 to 0.4 of it, and some lie between.", "The hybrid's gaps of these glasses can miss those of real films by about 2 eV either way. Silica's is 9.9 eV against a measured 8.9 (Afanas'ev and Stesmans, 2000), and MgO's barriers on GaN are 2.3 eV for holes and 0.1 for electrons, against a measured 1.2 and 2.8 (Supardan and colleagues, 2019)."], "against_photoemission": "This very pair wasn't compared. In the check's TiO₂ on GaN, the insulator's conduction edge over the channel's valence edge is 0.53 eV above one group's measured value, and the barrier for holes is 0.34 eV above one group's measured value. In the check's ZnO on GaN, the barrier for holes is 0.71 eV below one group's measured value. This design may miss by another amount.", "quench_ps": 14.1, "partly_crystallised": false, "strongest_bragg_peak_of_the_cations": 0.291, "barriers_ev": {"electrons": 1.027, "holes": 0.699}, "r2scan_gap_at_one_k_point_ev": 2.16, "largest_force_left_ev_angstrom": 0.889, "structure_from_learned_potential": {"lattice_angstrom": [[9.567, 5.524, 0.0], [-9.567, 5.524, 0.0], [0.0, 0.0, 47.34]], "sites_fractional": [["Ga", 0.0005, 0.5011, 0.5926], ["Ga", 0.169, 0.838, 0.5913], ["Ga", 0.0024, 0.0024, 0.5919], ["Ga", 0.1663, 0.3379, 0.594], ["Ga", 0.3369, 0.6733, 0.5915], ["Ga", 0.3398, 0.1706, 0.5913], ["Ga", 0.4969, 0.5031, 0.5921], ["Ga", 0.6661, 0.8359, 0.5944], ["Ga", 0.5037, 0.0027, 0.5904], ["Ga", 0.6694, 0.3401, 0.5912], ["Ga", 0.8365, 0.6702, 0.5934], ["Ga", 0.836, 0.1698, 0.5925], ["N", 0.1665, 0.6691, 0.5798], ["N", 0.3359, 0.0018, 0.5778], ["N", 0.1708, 0.1721, 0.5803], ["N", 0.3302, 0.5029, 0.5787], ["N", 0.5042, 0.837, 0.578], ["N", 0.5036, 0.3393, 0.5782], ["N", 0.6688, 0.6704, 0.5805], ["N", 0.8338, 0.0014, 0.5796], ["N", 0.6699, 0.1725, 0.5792], ["N", 0.8365, 0.5047, 0.5787], ["N", 0.0012, 0.8351, 0.5787], ["N", 0.0008, 0.3356, 0.5789], ["Ga", 0.1665, 0.6667, 0.5379], ["Ga", 0.3336, 0.0001, 0.5371], ["Ga", 0.1673, 0.1679, 0.5383], ["Ga", 0.3325, 0.4998, 0.5378], ["Ga", 0.501, 0.8335, 0.5374], ["Ga", 0.5007, 0.3344, 0.5374], ["Ga", 0.6672, 0.6675, 0.5386], ["Ga", 0.8327, 0.9997, 0.5382], ["Ga", 0.6676, 0.1677, 0.5377], ["Ga", 0.834, 0.5009, 0.5377], ["Ga", 0.9997, 0.8331, 0.5376], ["Ga", 0.0003, 0.3336, 0.5379], ["N", 0.0, 0.5, 0.5243], ["N", 0.1667, 0.8333, 0.5243], ["N", 0.0, 0.0, 0.5243], ["N", 0.1667, 0.3333, 0.5243], ["N", 0.3333, 0.6667, 0.5243], ["N", 0.3333, 0.1667, 0.5243], ["N", 0.5, 0.5, 0.5243], ["N", 0.6667, 0.8333, 0.5243], ["N", 0.5, 0.0, 0.5243], ["N", 0.6667, 0.3333, 0.5243], ["N", 0.8333, 0.6667, 0.5243], ["N", 0.8333, 0.1667, 0.5243], ["Ga", 0.0, 0.5, 0.483], ["Ga", 0.1667, 0.8333, 0.483], ["Ga", 0.0, 0.0, 0.483], ["Ga", 0.1667, 0.3333, 0.483], ["Ga", 0.3333, 0.6667, 0.483], ["Ga", 0.3333, 0.1667, 0.483], ["Ga", 0.5, 0.5, 0.483], ["Ga", 0.6667, 0.8333, 0.483], ["Ga", 0.5, 0.0, 0.483], ["Ga", 0.6667, 0.3333, 0.483], ["Ga", 0.8333, 0.6667, 0.483], ["Ga", 0.8333, 0.1667, 0.483], ["N", 0.1667, 0.6667, 0.4694], ["N", 0.3333, 1.0, 0.4694], ["N", 0.1667, 0.1667, 0.4694], ["N", 0.3333, 0.5, 0.4694], ["N", 0.5, 0.8333, 0.4694], ["N", 0.5, 0.3333, 0.4694], ["N", 0.6667, 0.6667, 0.4694], ["N", 0.8333, 1.0, 0.4694], ["N", 0.6667, 0.1667, 0.4694], ["N", 0.8333, 0.5, 0.4694], ["N", 0.0, 0.8333, 0.4694], ["N", 1.0, 0.3333, 0.4694], ["Ga", 0.1667, 0.6667, 0.4281], ["Ga", 0.3333, 1.0, 0.4281], ["Ga", 0.1667, 0.1667, 0.4281], ["Ga", 0.3333, 0.5, 0.4281], ["Ga", 0.5, 0.8333, 0.4281], ["Ga", 0.5, 0.3333, 0.4281], ["Ga", 0.6667, 0.6667, 0.4281], ["Ga", 0.8333, 1.0, 0.4281], ["Ga", 0.6667, 0.1667, 0.4281], ["Ga", 0.8333, 0.5, 0.4281], ["Ga", 0.0, 0.8333, 0.4281], ["Ga", 1.0, 0.3333, 0.4281], ["N", 0.0, 0.5, 0.4146], ["N", 0.1667, 0.8333, 0.4146], ["N", 0.0, 0.0, 0.4146], ["N", 0.1667, 0.3333, 0.4146], ["N", 0.3333, 0.6667, 0.4146], ["N", 0.3333, 0.1667, 0.4146], ["N", 0.5, 0.5, 0.4146], ["N", 0.6667, 0.8333, 0.4146], ["N", 0.5, 0.0, 0.4146], ["N", 0.6667, 0.3333, 0.4146], ["N", 0.8333, 0.6667, 0.4146], ["N", 0.8333, 0.1667, 0.4146], ["Ga", 0.0, 0.5, 0.3732], ["Ga", 0.1667, 0.8333, 0.3732], ["Ga", 0.0, 0.0, 0.3732], ["Ga", 0.1667, 0.3333, 0.3732], ["Ga", 0.3333, 0.6667, 0.3732], ["Ga", 0.3333, 0.1667, 0.3732], ["Ga", 0.5, 0.5, 0.3732], ["Ga", 0.6667, 0.8333, 0.3732], ["Ga", 0.5, 0.0, 0.3732], ["Ga", 0.6667, 0.3333, 0.3732], ["Ga", 0.8333, 0.6667, 0.3732], ["Ga", 0.8333, 0.1667, 0.3732], ["N", 0.1667, 0.6667, 0.3597], ["N", 0.3333, 1.0, 0.3597], ["N", 0.1667, 0.1667, 0.3597], ["N", 0.3333, 0.5, 0.3597], ["N", 0.5, 0.8333, 0.3597], ["N", 0.5, 0.3333, 0.3597], ["N", 0.6667, 0.6667, 0.3597], ["N", 0.8333, 1.0, 0.3597], ["N", 0.6667, 0.1667, 0.3597], ["N", 0.8333, 0.5, 0.3597], ["N", 0.0, 0.8333, 0.3597], ["N", 1.0, 0.3333, 0.3597], ["H", 0.3333, 1.0, 0.3382], ["H", 0.1667, 0.1667, 0.3382], ["H", 0.3333, 0.5, 0.3382], ["H", 0.5, 0.8333, 0.3382], ["H", 0.6667, 0.6667, 0.3382], ["H", 0.6667, 0.1667, 0.3382], ["H", 0.8333, 0.5, 0.3382], ["H", 0.0, 0.8333, 0.3382], ["H", 1.0, 0.3333, 0.3382], ["Ga", 0.0029, 0.5031, 0.9997], ["Ga", 0.1674, 0.8358, 0.0009], ["Ga", 0.9977, 0.0015, 0.0005], ["Ga", 0.1617, 0.3325, 0.0032], ["Ga", 0.3308, 0.6664, 0.0011], ["Ga", 0.3308, 0.1702, 0.9987], ["Ga", 0.4959, 0.5003, 0.0009], ["Ga", 0.6664, 0.8363, 0.999], ["Ga", 0.5034, 0.0027, 0.9999], ["Ga", 0.6631, 0.3305, 0.9989], ["Ga", 0.8302, 0.6664, 0.9985], ["Ga", 0.8328, 0.1678, 0.0006], ["N", 0.1647, 0.6685, 0.0144], ["N", 0.3355, 0.005, 0.0123], ["N", 0.1647, 0.1653, 0.0143], ["N", 0.3309, 0.5003, 0.0147], ["N", 0.4997, 0.8341, 0.0136], ["N", 0.499, 0.3347, 0.0132], ["N", 0.6642, 0.6676, 0.0129], ["N", 0.8309, 0.0009, 0.0137], ["N", 0.6678, 0.1685, 0.0141], ["N", 0.8322, 0.4994, 0.0118], ["N", 0.9979, 0.8334, 0.0131], ["N", 0.996, 0.335, 0.0144], ["Ga", 0.1663, 0.6666, 0.0552], ["Ga", 0.3342, 0.0011, 0.0543], ["Ga", 0.1667, 0.1658, 0.0552], ["Ga", 0.3337, 0.5006, 0.0555], ["Ga", 0.5006, 0.8337, 0.0546], ["Ga", 0.5, 0.3333, 0.0545], ["Ga", 0.6667, 0.6672, 0.0544], ["Ga", 0.8327, 0.9999, 0.0548], ["Ga", 0.667, 0.1671, 0.0549], ["Ga", 0.8331, 0.4998, 0.0539], ["Ga", 0.9994, 0.833, 0.0545], ["Ga", 0.9989, 0.3336, 0.0553], ["N", 0.0, 0.5, 0.0684], ["N", 0.1667, 0.8333, 0.0684], ["N", 0.0, 0.0, 0.0684], ["N", 0.1667, 0.3333, 0.0684], ["N", 0.3333, 0.6667, 0.0684], ["N", 0.3333, 0.1667, 0.0684], ["N", 0.5, 0.5, 0.0684], ["N", 0.6667, 0.8333, 0.0684], ["N", 0.5, 0.0, 0.0684], ["N", 0.6667, 0.3333, 0.0684], ["N", 0.8333, 0.6667, 0.0684], ["N", 0.8333, 0.1667, 0.0684], ["Ga", 0.0, 0.5, 0.1097], ["Ga", 0.1667, 0.8333, 0.1097], ["Ga", 0.0, 0.0, 0.1097], ["Ga", 0.1667, 0.3333, 0.1097], ["Ga", 0.3333, 0.6667, 0.1097], ["Ga", 0.3333, 0.1667, 0.1097], ["Ga", 0.5, 0.5, 0.1097], ["Ga", 0.6667, 0.8333, 0.1097], ["Ga", 0.5, 0.0, 0.1097], ["Ga", 0.6667, 0.3333, 0.1097], ["Ga", 0.8333, 0.6667, 0.1097], ["Ga", 0.8333, 0.1667, 0.1097], ["N", 0.1667, 0.6667, 0.1232], ["N", 0.3333, 1.0, 0.1232], ["N", 0.1667, 0.1667, 0.1232], ["N", 0.3333, 0.5, 0.1232], ["N", 0.5, 0.8333, 0.1232], ["N", 0.5, 0.3333, 0.1232], ["N", 0.6667, 0.6667, 0.1232], ["N", 0.8333, 1.0, 0.1232], ["N", 0.6667, 0.1667, 0.1232], ["N", 0.8333, 0.5, 0.1232], ["N", 0.0, 0.8333, 0.1232], ["N", 1.0, 0.3333, 0.1232], ["Ga", 0.1667, 0.6667, 0.1646], ["Ga", 0.3333, 1.0, 0.1646], ["Ga", 0.1667, 0.1667, 0.1646], ["Ga", 0.3333, 0.5, 0.1646], ["Ga", 0.5, 0.8333, 0.1646], ["Ga", 0.5, 0.3333, 0.1646], ["Ga", 0.6667, 0.6667, 0.1646], ["Ga", 0.8333, 1.0, 0.1646], ["Ga", 0.6667, 0.1667, 0.1646], ["Ga", 0.8333, 0.5, 0.1646], ["Ga", 0.0, 0.8333, 0.1646], ["Ga", 1.0, 0.3333, 0.1646], ["N", 0.0, 0.5, 0.1781], ["N", 0.1667, 0.8333, 0.1781], ["N", 0.0, 0.0, 0.1781], ["N", 0.1667, 0.3333, 0.1781], ["N", 0.3333, 0.6667, 0.1781], ["N", 0.3333, 0.1667, 0.1781], ["N", 0.5, 0.5, 0.1781], ["N", 0.6667, 0.8333, 0.1781], ["N", 0.5, 0.0, 0.1781], ["N", 0.6667, 0.3333, 0.1781], ["N", 0.8333, 0.6667, 0.1781], ["N", 0.8333, 0.1667, 0.1781], ["Ga", 0.0, 0.5, 0.2194], ["Ga", 0.1667, 0.8333, 0.2194], ["Ga", 0.0, 0.0, 0.2194], ["Ga", 0.1667, 0.3333, 0.2194], ["Ga", 0.3333, 0.6667, 0.2194], ["Ga", 0.3333, 0.1667, 0.2194], ["Ga", 0.5, 0.5, 0.2194], ["Ga", 0.6667, 0.8333, 0.2194], ["Ga", 0.5, 0.0, 0.2194], ["Ga", 0.6667, 0.3333, 0.2194], ["Ga", 0.8333, 0.6667, 0.2194], ["Ga", 0.8333, 0.1667, 0.2194], ["N", 0.1667, 0.6667, 0.233], ["N", 0.3333, 1.0, 0.233], ["N", 0.1667, 0.1667, 0.233], ["N", 0.3333, 0.5, 0.233], ["N", 0.5, 0.8333, 0.233], ["N", 0.5, 0.3333, 0.233], ["N", 0.6667, 0.6667, 0.233], ["N", 0.8333, 1.0, 0.233], ["N", 0.6667, 0.1667, 0.233], ["N", 0.8333, 0.5, 0.233], ["N", 0.0, 0.8333, 0.233], ["N", 1.0, 0.3333, 0.233], ["H", 0.3333, 1.0, 0.2545], ["H", 0.1667, 0.1667, 0.2545], ["H", 0.3333, 0.5, 0.2545], ["H", 0.5, 0.8333, 0.2545], ["H", 0.6667, 0.6667, 0.2545], ["H", 0.6667, 0.1667, 0.2545], ["H", 0.8333, 0.5, 0.2545], ["H", 0.0, 0.8333, 0.2545], ["H", 1.0, 0.3333, 0.2545], ["Zn", 0.3735, 0.9573, 0.9006], ["O", 0.9051, 0.4173, 0.735], ["Ti", 0.8751, 0.0308, 0.9352], ["O", 0.3423, 0.5198, 0.802], ["O", 0.0464, 0.7622, 0.6817], ["Zn", 0.3538, 0.195, 0.6975], ["O", 0.9441, 0.3238, 0.7916], ["Zn", 0.4171, 0.5294, 0.8929], ["O", 0.1506, 0.3228, 0.7595], ["O", 0.6352, 0.2867, 0.9611], ["O", 0.0491, 0.4487, 0.9017], ["Zn", 0.3409, 0.4063, 0.8314], ["O", 0.1785, 0.5876, 0.777], ["O", 0.1609, 0.8285, 0.9617], ["O", 0.7169, 0.0303, 0.9142], ["Ti", 0.3061, 0.7788, 0.7561], ["O", 0.6882, 0.6648, 0.7058], ["O", 0.2378, 0.654, 0.7244], ["O", 0.8811, 0.0911, 0.7407], ["O", 0.6658, 0.1801, 0.7209], ["O", 0.2735, 0.4595, 0.8644], ["O", 0.4439, 0.8127, 0.7847], ["Zn", 0.7592, 0.0544, 0.8739], ["O", 0.2536, 0.4255, 0.9165], ["Ti", 0.3056, 0.3569, 0.9452], ["O", 0.5393, 0.0094, 0.9616], ["O", 0.9942, 0.9845, 0.6304], ["O", 0.1489, 0.079, 0.7739], ["Zn", 0.5211, 0.9988, 0.8045], ["O", 0.4611, 0.4782, 0.6297], ["Ti", 0.8438, 0.5061, 0.651], ["Zn", 0.1843, 0.6925, 0.6865], ["Zn", 0.6785, 0.1762, 0.6494], ["O", 0.6822, 0.3607, 0.6316], ["O", 0.3647, 0.8623, 0.6749], ["O", 0.5022, 0.131, 0.6767], ["Ti", 0.1053, 0.335, 0.8836], ["O", 0.4744, 0.4978, 0.961], ["O", 0.1473, 0.3563, 0.6329], ["Zn", 0.9727, 0.0733, 0.7736], ["O", 0.6385, 0.7235, 0.8035], ["O", 0.8235, 0.3298, 0.6742], ["O", 0.6563, 0.0297, 0.8356], ["O", 0.3833, 0.2611, 0.8396], ["Ti", 0.0056, 0.341, 0.6597], ["Zn", 0.7138, 0.8847, 0.8247], ["O", 0.1397, 0.1319, 0.7182], ["O", 0.1529, 0.3328, 0.9646], ["O", 0.8388, 0.1706, 0.6317], ["O", 0.4368, 0.9208, 0.7338], ["O", 0.3882, 0.2927, 0.7813], ["O", 0.2249, 0.0416, 0.6718], ["O", 0.8098, 0.6194, 0.884], ["O", 0.9787, 0.4835, 0.6322], ["O", 0.3569, 0.3933, 0.7227], ["Ti", 0.275, 0.2559, 0.7514], ["O", 0.3596, 0.692, 0.6298], ["O", 0.6676, 0.8391, 0.9592], ["O", 0.9109, 0.9043, 0.6798], ["O", 0.1409, 0.1796, 0.8747], ["Zn", 0.3522, 0.5718, 0.7177], ["O", 0.8824, 0.8799, 0.9153], ["O", 0.2857, 0.0265, 0.8793], ["Ti", 0.5582, 0.493, 0.7183], ["Zn", 0.8051, 0.1848, 0.8149], ["Zn", 0.5253, 0.1871, 0.7578], ["Zn", 0.9821, 0.8062, 0.9404], ["Zn", 0.89, 0.5221, 0.9032], ["O", 0.3202, 0.1999, 0.96], ["O", 0.4051, 0.3152, 0.9067], ["Ti", 0.771, 0.7552, 0.8877], ["O", 0.9648, 0.1745, 0.6808], ["Zn", 0.3234, 0.5112, 0.6486], ["O", 0.0389, 0.5102, 0.9601], ["O", 0.5938, 0.6661, 0.9047], ["O", 0.9781, 0.0007, 0.962], ["O", 0.3892, 0.1685, 0.6285], ["O", 0.324, 0.6805, 0.963], ["O", 0.5114, 0.0022, 0.6298], ["O", 0.5351, 0.1329, 0.9115], ["O", 0.8598, 0.6579, 0.6323], ["O", 0.8871, 0.0463, 0.8095], ["O", 0.1234, 0.4926, 0.6781], ["Ti", 0.4956, 0.8019, 0.6575], ["O", 0.6543, 0.1601, 0.7805], ["Ti", 0.3661, 0.0124, 0.6496], ["Zn", 0.0523, 0.5823, 0.7484], ["O", 0.9988, 0.1991, 0.9178], ["Ti", 0.7662, 0.373, 0.7111], ["Ti", 0.1827, 0.6998, 0.9402], ["O", 0.6578, 0.8461, 0.6337], ["Ti", 0.5321, 0.0149, 0.7025], ["O", 0.0455, 0.6914, 0.9176], ["Ti", 0.983, 0.351, 0.9367], ["Ti", 0.6656, 0.1545, 0.9369], ["Ti", 0.3139, 0.194, 0.876], ["Ti", 0.8758, 0.747, 0.7016], ["O", 0.3582, 0.1345, 0.7359], ["O", 0.9497, 0.8608, 0.731], ["O", 0.4357, 0.6481, 0.6796], ["O", 0.5023, 0.6207, 0.7469], ["Zn", 0.4956, 0.8283, 0.9441], ["O", 0.8446, 0.1758, 0.9604], ["O", 0.1877, 0.8758, 0.6304], ["Zn", 0.5075, 0.3533, 0.6468], ["O", 0.3432, 0.7944, 0.9166], ["Zn", 0.8375, 0.0017, 0.6498], ["Zn", 0.6489, 0.6606, 0.9452], ["Zn", 0.8175, 0.2195, 0.7557], ["Ti", 0.488, 0.6668, 0.7833], ["Ti", 0.9635, 0.06, 0.7095], ["O", 0.1401, 0.2745, 0.8179], ["O", 0.5109, 0.3786, 0.6862], ["Ti", 0.0691, 0.9049, 0.656], ["O", 0.3685, 0.0354, 0.8003], ["O", 0.8191, 0.335, 0.9225], ["Zn", 0.1524, 0.9592, 0.7432], ["O", 0.8146, 0.6656, 0.9598], ["O", 0.6324, 0.9589, 0.6819], ["O", 0.7928, 0.8917, 0.8617], ["O", 0.1246, 0.028, 0.8292], ["O", 0.6449, 0.4093, 0.7356], ["Ti", 0.1375, 0.4124, 0.7894], ["Zn", 0.4839, 0.25, 0.9357], ["Ti", 0.2843, 0.1296, 0.8066], ["O", 0.8214, 0.5428, 0.6895], ["O", 0.1514, 0.7949, 0.7558], ["O", 0.9432, 0.2186, 0.8601], ["Ti", 0.0312, 0.1178, 0.8378]]}, "structure_after_r2scan": {"lattice_angstrom": [[9.567, 5.524, 0.0], [-9.567, 5.524, 0.0], [0.0, 0.0, 47.34]], "sites_fractional": [["Ga", 0.0007, 0.4962, 0.593], ["Ga", 0.1687, 0.8316, 0.5905], ["Ga", 0.0017, 0.996, 0.5926], ["Ga", 0.1653, 0.3305, 0.593], ["Ga", 0.3363, 0.6667, 0.5916], ["Ga", 0.338, 0.1631, 0.5924], ["Ga", 0.4957, 0.4972, 0.5926], ["Ga", 0.6663, 0.8308, 0.5939], ["Ga", 0.5029, 0.9976, 0.5909], ["Ga", 0.6709, 0.3365, 0.5923], ["Ga", 0.8367, 0.6653, 0.5931], ["Ga", 0.8358, 0.1649, 0.5928], ["N", 0.1667, 0.6633, 0.5794], ["N", 0.3357, 0.9971, 0.5778], ["N", 0.1697, 0.1645, 0.5802], ["N", 0.3301, 0.4973, 0.5785], ["N", 0.5033, 0.8321, 0.5782], ["N", 0.5026, 0.3324, 0.579], ["N", 0.6682, 0.6644, 0.5804], ["N", 0.8347, 0.9973, 0.5796], ["N", 0.6696, 0.1682, 0.5795], ["N", 0.8367, 0.5002, 0.5788], ["N", 0.0011, 0.8305, 0.5785], ["N", 0.9999, 0.331, 0.5788], ["Ga", 0.1664, 0.6657, 0.5379], ["Ga", 0.3338, 1.0, 0.5372], ["Ga", 0.1672, 0.1667, 0.5384], ["Ga", 0.3327, 0.4994, 0.5378], ["Ga", 0.5008, 0.8331, 0.5375], ["Ga", 0.5005, 0.3335, 0.5379], ["Ga", 0.6671, 0.6666, 0.5386], ["Ga", 0.8331, 0.9994, 0.5383], ["Ga", 0.6674, 0.1674, 0.538], ["Ga", 0.8339, 0.5003, 0.5378], ["Ga", 0.9997, 0.8329, 0.5376], ["Ga", 0.0001, 0.3332, 0.5379], ["N", 0.0, 0.5, 0.5243], ["N", 0.1667, 0.8333, 0.5243], ["N", 0.0, 0.0, 0.5243], ["N", 0.1667, 0.3333, 0.5243], ["N", 0.3333, 0.6667, 0.5243], ["N", 0.3333, 0.1667, 0.5243], ["N", 0.5, 0.5, 0.5243], ["N", 0.6667, 0.8333, 0.5243], ["N", 0.5, 0.0, 0.5243], ["N", 0.6667, 0.3333, 0.5243], ["N", 0.8333, 0.6667, 0.5243], ["N", 0.8333, 0.1667, 0.5243], ["Ga", 0.0, 0.5, 0.483], ["Ga", 0.1667, 0.8333, 0.483], ["Ga", 0.0, 0.0, 0.483], ["Ga", 0.1667, 0.3333, 0.483], ["Ga", 0.3333, 0.6667, 0.483], ["Ga", 0.3333, 0.1667, 0.483], ["Ga", 0.5, 0.5, 0.483], ["Ga", 0.6667, 0.8333, 0.483], ["Ga", 0.5, 0.0, 0.483], ["Ga", 0.6667, 0.3333, 0.483], ["Ga", 0.8333, 0.6667, 0.483], ["Ga", 0.8333, 0.1667, 0.483], ["N", 0.1667, 0.6667, 0.4694], ["N", 0.3333, 1.0, 0.4694], ["N", 0.1667, 0.1667, 0.4694], ["N", 0.3333, 0.5, 0.4694], ["N", 0.5, 0.8333, 0.4694], ["N", 0.5, 0.3333, 0.4694], ["N", 0.6667, 0.6667, 0.4694], ["N", 0.8333, 1.0, 0.4694], ["N", 0.6667, 0.1667, 0.4694], ["N", 0.8333, 0.5, 0.4694], ["N", 0.0, 0.8333, 0.4694], ["N", 1.0, 0.3333, 0.4694], ["Ga", 0.1667, 0.6667, 0.4281], ["Ga", 0.3333, 1.0, 0.4281], ["Ga", 0.1667, 0.1667, 0.4281], ["Ga", 0.3333, 0.5, 0.4281], ["Ga", 0.5, 0.8333, 0.4281], ["Ga", 0.5, 0.3333, 0.4281], ["Ga", 0.6667, 0.6667, 0.4281], ["Ga", 0.8333, 1.0, 0.4281], ["Ga", 0.6667, 0.1667, 0.4281], ["Ga", 0.8333, 0.5, 0.4281], ["Ga", 0.0, 0.8333, 0.4281], ["Ga", 1.0, 0.3333, 0.4281], ["N", 0.0, 0.5, 0.4146], ["N", 0.1667, 0.8333, 0.4146], ["N", 0.0, 0.0, 0.4146], ["N", 0.1667, 0.3333, 0.4146], ["N", 0.3333, 0.6667, 0.4146], ["N", 0.3333, 0.1667, 0.4146], ["N", 0.5, 0.5, 0.4146], ["N", 0.6667, 0.8333, 0.4146], ["N", 0.5, 0.0, 0.4146], ["N", 0.6667, 0.3333, 0.4146], ["N", 0.8333, 0.6667, 0.4146], ["N", 0.8333, 0.1667, 0.4146], ["Ga", 0.0, 0.5, 0.3732], ["Ga", 0.1667, 0.8333, 0.3732], ["Ga", 0.0, 0.0, 0.3732], ["Ga", 0.1667, 0.3333, 0.3732], ["Ga", 0.3333, 0.6667, 0.3732], ["Ga", 0.3333, 0.1667, 0.3732], ["Ga", 0.5, 0.5, 0.3732], ["Ga", 0.6667, 0.8333, 0.3732], ["Ga", 0.5, 0.0, 0.3732], ["Ga", 0.6667, 0.3333, 0.3732], ["Ga", 0.8333, 0.6667, 0.3732], ["Ga", 0.8333, 0.1667, 0.3732], ["N", 0.1667, 0.6667, 0.3597], ["N", 0.3333, 1.0, 0.3597], ["N", 0.1667, 0.1667, 0.3597], ["N", 0.3333, 0.5, 0.3597], ["N", 0.5, 0.8333, 0.3597], ["N", 0.5, 0.3333, 0.3597], ["N", 0.6667, 0.6667, 0.3597], ["N", 0.8333, 1.0, 0.3597], ["N", 0.6667, 0.1667, 0.3597], ["N", 0.8333, 0.5, 0.3597], ["N", 0.0, 0.8333, 0.3597], ["N", 1.0, 0.3333, 0.3597], ["H", 0.3333, 1.0, 0.3382], ["H", 0.1667, 0.1667, 0.3382], ["H", 0.3333, 0.5, 0.3382], ["H", 0.5, 0.8333, 0.3382], ["H", 0.6667, 0.6667, 0.3382], ["H", 0.6667, 0.1667, 0.3382], ["H", 0.8333, 0.5, 0.3382], ["H", 0.0, 0.8333, 0.3382], ["H", 1.0, 0.3333, 0.3382], ["Ga", 0.0046, 0.5016, 0.9997], ["Ga", 0.1686, 0.8337, 0.0004], ["Ga", 0.999, 0.0001, 0.001], ["Ga", 0.1628, 0.3306, 0.0022], ["Ga", 0.3322, 0.6655, 0.0014], ["Ga", 0.3307, 0.1683, 0.0001], ["Ga", 0.497, 0.4987, 0.0006], ["Ga", 0.6678, 0.8348, 0.9991], ["Ga", 0.5046, 0.0009, 0.9997], ["Ga", 0.6633, 0.3279, 0.9988], ["Ga", 0.831, 0.6645, 0.9983], ["Ga", 0.8337, 0.166, 0.0008], ["N", 0.1658, 0.6672, 0.0145], ["N", 0.3363, 0.0024, 0.0124], ["N", 0.1646, 0.1647, 0.0147], ["N", 0.3316, 0.4983, 0.0143], ["N", 0.5015, 0.8331, 0.0137], ["N", 0.5006, 0.3339, 0.0134], ["N", 0.6652, 0.6661, 0.0128], ["N", 0.8317, 0.9994, 0.014], ["N", 0.6686, 0.1666, 0.0141], ["N", 0.8331, 0.4975, 0.0116], ["N", 0.9992, 0.8314, 0.0129], ["N", 0.9978, 0.3335, 0.0141], ["Ga", 0.1663, 0.6666, 0.0552], ["Ga", 0.3342, 0.0005, 0.0543], ["Ga", 0.1665, 0.1662, 0.0553], ["Ga", 0.3335, 0.5, 0.0552], ["Ga", 0.5008, 0.8338, 0.0547], ["Ga", 0.5005, 0.3335, 0.0546], ["Ga", 0.6667, 0.667, 0.0543], ["Ga", 0.8327, 0.9998, 0.0549], ["Ga", 0.667, 0.1668, 0.0548], ["Ga", 0.8332, 0.4995, 0.0538], ["Ga", 0.9996, 0.8327, 0.0544], ["Ga", 0.9993, 0.3335, 0.0551], ["N", 0.0, 0.5, 0.0684], ["N", 0.1667, 0.8333, 0.0684], ["N", 0.0, 0.0, 0.0684], ["N", 0.1667, 0.3333, 0.0684], ["N", 0.3333, 0.6667, 0.0684], ["N", 0.3333, 0.1667, 0.0684], ["N", 0.5, 0.5, 0.0684], ["N", 0.6667, 0.8333, 0.0684], ["N", 0.5, 0.0, 0.0684], ["N", 0.6667, 0.3333, 0.0684], ["N", 0.8333, 0.6667, 0.0684], ["N", 0.8333, 0.1667, 0.0684], ["Ga", 0.0, 0.5, 0.1097], ["Ga", 0.1667, 0.8333, 0.1097], ["Ga", 0.0, 0.0, 0.1097], ["Ga", 0.1667, 0.3333, 0.1097], ["Ga", 0.3333, 0.6667, 0.1097], ["Ga", 0.3333, 0.1667, 0.1097], ["Ga", 0.5, 0.5, 0.1097], ["Ga", 0.6667, 0.8333, 0.1097], ["Ga", 0.5, 0.0, 0.1097], ["Ga", 0.6667, 0.3333, 0.1097], ["Ga", 0.8333, 0.6667, 0.1097], ["Ga", 0.8333, 0.1667, 0.1097], ["N", 0.1667, 0.6667, 0.1232], ["N", 0.3333, 1.0, 0.1232], ["N", 0.1667, 0.1667, 0.1232], ["N", 0.3333, 0.5, 0.1232], ["N", 0.5, 0.8333, 0.1232], ["N", 0.5, 0.3333, 0.1232], ["N", 0.6667, 0.6667, 0.1232], ["N", 0.8333, 1.0, 0.1232], ["N", 0.6667, 0.1667, 0.1232], ["N", 0.8333, 0.5, 0.1232], ["N", 0.0, 0.8333, 0.1232], ["N", 1.0, 0.3333, 0.1232], ["Ga", 0.1667, 0.6667, 0.1646], ["Ga", 0.3333, 1.0, 0.1646], ["Ga", 0.1667, 0.1667, 0.1646], ["Ga", 0.3333, 0.5, 0.1646], ["Ga", 0.5, 0.8333, 0.1646], ["Ga", 0.5, 0.3333, 0.1646], ["Ga", 0.6667, 0.6667, 0.1646], ["Ga", 0.8333, 1.0, 0.1646], ["Ga", 0.6667, 0.1667, 0.1646], ["Ga", 0.8333, 0.5, 0.1646], ["Ga", 0.0, 0.8333, 0.1646], ["Ga", 1.0, 0.3333, 0.1646], ["N", 0.0, 0.5, 0.1781], ["N", 0.1667, 0.8333, 0.1781], ["N", 0.0, 0.0, 0.1781], ["N", 0.1667, 0.3333, 0.1781], ["N", 0.3333, 0.6667, 0.1781], ["N", 0.3333, 0.1667, 0.1781], ["N", 0.5, 0.5, 0.1781], ["N", 0.6667, 0.8333, 0.1781], ["N", 0.5, 0.0, 0.1781], ["N", 0.6667, 0.3333, 0.1781], ["N", 0.8333, 0.6667, 0.1781], ["N", 0.8333, 0.1667, 0.1781], ["Ga", 0.0, 0.5, 0.2194], ["Ga", 0.1667, 0.8333, 0.2194], ["Ga", 0.0, 0.0, 0.2194], ["Ga", 0.1667, 0.3333, 0.2194], ["Ga", 0.3333, 0.6667, 0.2194], ["Ga", 0.3333, 0.1667, 0.2194], ["Ga", 0.5, 0.5, 0.2194], ["Ga", 0.6667, 0.8333, 0.2194], ["Ga", 0.5, 0.0, 0.2194], ["Ga", 0.6667, 0.3333, 0.2194], ["Ga", 0.8333, 0.6667, 0.2194], ["Ga", 0.8333, 0.1667, 0.2194], ["N", 0.1667, 0.6667, 0.233], ["N", 0.3333, 1.0, 0.233], ["N", 0.1667, 0.1667, 0.233], ["N", 0.3333, 0.5, 0.233], ["N", 0.5, 0.8333, 0.233], ["N", 0.5, 0.3333, 0.233], ["N", 0.6667, 0.6667, 0.233], ["N", 0.8333, 1.0, 0.233], ["N", 0.6667, 0.1667, 0.233], ["N", 0.8333, 0.5, 0.233], ["N", 0.0, 0.8333, 0.233], ["N", 1.0, 0.3333, 0.233], ["H", 0.3333, 1.0, 0.2545], ["H", 0.1667, 0.1667, 0.2545], ["H", 0.3333, 0.5, 0.2545], ["H", 0.5, 0.8333, 0.2545], ["H", 0.6667, 0.6667, 0.2545], ["H", 0.6667, 0.1667, 0.2545], ["H", 0.8333, 0.5, 0.2545], ["H", 0.0, 0.8333, 0.2545], ["H", 1.0, 0.3333, 0.2545], ["Zn", 0.3772, 0.9422, 0.9011], ["O", 0.9115, 0.4022, 0.735], ["Ti", 0.8742, 0.0231, 0.9364], ["O", 0.3452, 0.4934, 0.8061], ["O", 0.0102, 0.694, 0.6781], ["Zn", 0.3291, 0.1549, 0.6972], ["O", 0.9552, 0.3058, 0.7913], ["Zn", 0.4052, 0.5639, 0.8931], ["O", 0.1612, 0.292, 0.762], ["O", 0.6342, 0.2797, 0.9612], ["O", 0.0538, 0.4432, 0.9032], ["Zn", 0.3392, 0.3826, 0.8363], ["O", 0.1991, 0.5613, 0.7766], ["O", 0.1634, 0.8202, 0.9612], ["O", 0.7178, 0.0235, 0.9147], ["Ti", 0.3343, 0.7574, 0.7559], ["O", 0.6948, 0.6474, 0.7162], ["O", 0.2477, 0.6304, 0.7223], ["O", 0.9001, 0.078, 0.7402], ["O", 0.6853, 0.1533, 0.7188], ["O", 0.2664, 0.4603, 0.8643], ["O", 0.4341, 0.8054, 0.7917], ["Zn", 0.7648, 0.0557, 0.8752], ["O", 0.2605, 0.4258, 0.9164], ["Ti", 0.3133, 0.3528, 0.9441], ["O", 0.5405, 0.0049, 0.9615], ["O", 0.9899, 0.9636, 0.6311], ["O", 0.1623, 0.0603, 0.7756], ["Zn", 0.5342, 0.9984, 0.8065], ["O", 0.4598, 0.4674, 0.63], ["Ti", 0.8603, 0.5129, 0.6532], ["Zn", 0.1916, 0.6639, 0.6855], ["Zn", 0.6759, 0.1718, 0.649], ["O", 0.6863, 0.3576, 0.6326], ["O", 0.3644, 0.8402, 0.6745], ["O", 0.4956, 0.1104, 0.6781], ["Ti", 0.1025, 0.3286, 0.8827], ["O", 0.4781, 0.4961, 0.9606], ["O", 0.1427, 0.3309, 0.6317], ["Zn", 0.9972, 0.0772, 0.7746], ["O", 0.6354, 0.7118, 0.8093], ["O", 0.8386, 0.3255, 0.6739], ["O", 0.6703, 0.0289, 0.8374], ["O", 0.3815, 0.2384, 0.8443], ["Ti", 0.005, 0.3135, 0.6587], ["Zn", 0.7249, 0.8843, 0.8255], ["O", 0.1619, 0.1478, 0.7164], ["O", 0.1541, 0.3267, 0.9635], ["O", 0.836, 0.162, 0.6319], ["O", 0.4538, 0.9087, 0.7343], ["O", 0.4019, 0.2723, 0.7844], ["O", 0.2019, 0.9841, 0.6738], ["O", 0.8085, 0.6179, 0.8865], ["O", 0.9808, 0.4765, 0.6323], ["O", 0.4085, 0.4101, 0.7317], ["Ti", 0.2999, 0.2446, 0.7535], ["O", 0.3581, 0.674, 0.63], ["O", 0.6742, 0.8391, 0.9592], ["O", 0.9, 0.8682, 0.6801], ["O", 0.1365, 0.1708, 0.8762], ["Zn", 0.3883, 0.573, 0.7185], ["O", 0.8813, 0.8709, 0.9166], ["O", 0.2605, 0.9986, 0.8864], ["Ti", 0.5744, 0.4551, 0.7132], ["Zn", 0.8354, 0.1858, 0.8195], ["Zn", 0.531, 0.1739, 0.7581], ["Zn", 0.985, 0.7948, 0.9394], ["Zn", 0.8839, 0.5128, 0.9055], ["O", 0.318, 0.1933, 0.962], ["O", 0.3881, 0.2882, 0.9104], ["Ti", 0.7753, 0.757, 0.8874], ["O", 0.9623, 0.1449, 0.6792], ["Zn", 0.3163, 0.4903, 0.6497], ["O", 0.0452, 0.5067, 0.9606], ["O", 0.594, 0.6764, 0.9033], ["O", 0.9797, 0.0009, 0.9627], ["O", 0.3736, 0.1474, 0.6303], ["O", 0.3291, 0.6816, 0.9634], ["O", 0.5076, 0.9938, 0.63], ["O", 0.5355, 0.1223, 0.9111], ["O", 0.8698, 0.6594, 0.632], ["O", 0.8968, 0.0353, 0.8093], ["O", 0.1353, 0.4674, 0.6756], ["Ti", 0.497, 0.7832, 0.6568], ["O", 0.6574, 0.1451, 0.7798], ["Ti", 0.3555, 0.9897, 0.6509], ["Zn", 0.0771, 0.5521, 0.7471], ["O", 0.998, 0.1916, 0.9178], ["Ti", 0.7735, 0.3426, 0.7106], ["Ti", 0.1854, 0.6889, 0.9399], ["O", 0.6593, 0.8344, 0.6328], ["Ti", 0.5378, 0.9958, 0.7019], ["O", 0.0472, 0.681, 0.9175], ["Ti", 0.9948, 0.3443, 0.9373], ["Ti", 0.6711, 0.1536, 0.9368], ["Ti", 0.3015, 0.1695, 0.8798], ["Ti", 0.8737, 0.7255, 0.7041], ["O", 0.3578, 0.1126, 0.7367], ["O", 0.9833, 0.8607, 0.7288], ["O", 0.4497, 0.6338, 0.6793], ["O", 0.4793, 0.6625, 0.7531], ["Zn", 0.5014, 0.8263, 0.9436], ["O", 0.8455, 0.1706, 0.9608], ["O", 0.1828, 0.852, 0.6298], ["Zn", 0.5048, 0.3376, 0.6457], ["O", 0.347, 0.7733, 0.9148], ["Zn", 0.8295, 0.9858, 0.6521], ["Zn", 0.6516, 0.6586, 0.9441], ["Zn", 0.8228, 0.1952, 0.7574], ["Ti", 0.4783, 0.661, 0.7908], ["Ti", 0.9824, 0.0446, 0.7101], ["O", 0.1456, 0.2461, 0.8198], ["O", 0.4663, 0.3417, 0.6842], ["Ti", 0.0462, 0.8604, 0.6536], ["O", 0.3743, 0.0247, 0.8053], ["O", 0.8232, 0.3286, 0.9232], ["Zn", 0.1702, 0.933, 0.7483], ["O", 0.8156, 0.6616, 0.9596], ["O", 0.636, 0.9418, 0.6797], ["O", 0.8301, 0.9095, 0.8617], ["O", 0.1246, 0.0031, 0.8327], ["O", 0.6325, 0.3546, 0.7336], ["Ti", 0.1503, 0.3894, 0.791], ["Zn", 0.4691, 0.2168, 0.9376], ["Ti", 0.2878, 0.1139, 0.8097], ["O", 0.7689, 0.4993, 0.6897], ["O", 0.176, 0.7695, 0.756], ["O", 0.9434, 0.2206, 0.8592], ["Ti", 0.0277, 0.0857, 0.8402]]}, "definitions": "The barrier for holes is the channel's valence edge less the insulator's, and that for electrons is the insulator's conduction edge less the channel's. By our own rule, the glass's valence edge passes over one filled level for every 20 anions, which in oxides usually puts it 0.2 to 0.7 eV under the highest, and with nitrogen can put it further. Its conduction edge passes over up to as many empty levels that are spread over fewer than ten atoms.", "run_times": ["r²SCAN and HSE06 on the channel's crystal (4 atoms): 11 s on 16 vCPUs (Intel Xeon).", "melt, quench and vibrations of the glass with PET-MAD, 6 runs (115 atoms): 2,276 to 3,147 s each on 4 vCPUs (AMD EPYC).", "r²SCAN relaxation of the glass in the DFT code, 6 runs (115 atoms): 285 to 706 s each on 16 vCPUs (AMD EPYC, Intel Xeon).", "levels of the glass in the DFT code, once with HSE06 and twice with dielectric-dependent PBE0, 6 runs (115 atoms): 351 to 687 s each on 16 vCPUs (AMD EPYC, Intel Xeon).", "melt and quench of the insulator on the channel with PET-MAD, 10 runs (297 atoms): 748 to 1,887 s each on 16 vCPUs (AMD EPYC, Intel Xeon).", "r²SCAN relaxation of the stack in the DFT code, 10 runs (387 atoms): 408 to 1,286 s each on 16 vCPUs (Intel Xeon)."]}